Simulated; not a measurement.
{"formula": "Ba3YIr2O9", "space_group": "P6_3/mmc", "property": "vacancy", "of": {"defect": "O vacancy", "site": ["O", "6h", 0.5086, 0.0172, 0.25], "charge": 0}, "method": {"name": "r²SCAN supercell, relaxed in a fixed cell", "program": "dft", "known_error": "In 25 pure metals the vacancy's energy was 0.3 eV from the measured one on average and up to 1.1 eV off, and O's in twelve oxides 0.8 eV and up to 1.9; no alloy or metallic compound was checked, and of magnetic compounds only two oxides, whose O vacancies were 0.3 and 0.9 eV too high."}, "notes": ["It is in a ferromagnetic supercell of 90 atoms that repeats every 10.2 Å.", "In the compound the chemical potential of O is at most its element's, and wherever it is lower, the vacancy costs less by as much.", "An element's sites are numbered in the order in which the structure lists them.", "The values leave out spin–orbit coupling.", "The remaining notes are on the crystal's structure and ground state.", "Without a U, r²SCAN can turn an insulating oxide or halide with moments into a metal.", "r²SCAN can give a metal moments that are too large, or that the real one lacks, and can choose the wrong order."], "caution": "The crystal's structure or ground state is in some doubt; see the notes after the results.", "values": {"formation_energy_with_its_atom_put_in_its_element_eV": 3.27, "the_same_with_no_atom_moved_eV": 3.65, "element_as": "O₂ molecules", "change_of_net_moment_muB": 1.0}, "structure": {"cell": {"a": 5.885, "c": 14.542}, "sites": [["Ba", "2b", 0, 0, 0.25], ["Ba", "4f", "1/3", "2/3", 0.0926], ["Y", "2a", 0, 0, 0], ["Ir", "4f", "1/3", "2/3", 0.6648], ["O", "6h", 0.5086, 0.0172, 0.25], ["O", "12k", 0.1766, 0.3532, 0.5873]], "relaxed_in": "r²SCAN", "starting_structure": "a calculated one from the Materials Project"}, "ground_state": {"method": "r²SCAN", "program": "dft", "energy_above_hull_meV_per_atom": 0, "magnetic_order": "ferromagnetic", "kind_of_order_is_decided_in_this_method": false}, "notes_on_the_results": {"notes": ["Of the sites that DFT relaxed, the cheapest is O1.", "Relaxing moves the nearest atoms: 2 Ir by 0.08 Å inwards.", "A learned potential (PET-OMat) gave DFT its first guesses, and found no other low minimum by pushing the atoms around this vacancy. Also relaxed: O2 from its first guess, 0.29 eV higher (its largest move is Ir's 0.36 Å); O2 from the undistorted crystal, 0.36 eV higher (its largest move is O's 0.32 Å). That comparison is only on the relaxation's coarser k-points.", "The remaining notes are on the crystal's structure and ground state.", "The magnetic order is undecided, since the lowest states are too close to rank with confidence.", "Spin–orbit coupling takes the ground state's density of states at the Fermi level from 0.29 to 0.36 per eV per atom."]}, "run_times": {"this_property": ["The learned potential PET-OMat, relaxations of a supercell with a vacancy (89 atoms, 2 defect positions): 62 s on 16 vCPUs (Intel Xeon).", "r²SCAN relaxation in a fixed cell, 5 runs (18 k-points, spin-polarised): from 2.6 min (90 atoms, 5 steps) to 18 min (89 atoms, 13 steps) on 16 vCPUs (AMD EPYC), summing to 36 min.", "r²SCAN single point, 6 runs (spin-polarised): from 41 s (30 atoms, 432 k-points) to 10 min (89 atoms, 144 k-points) on 16 vCPUs (AMD EPYC), summing to 26 min.", "r²SCAN single point, 2 runs (30 atoms, 54 k-points, spin-polarised): 45 to 50 s each on 4 vCPUs (AMD EPYC).", "Together these used 17 vCPU-hours.", "Its runs, timed or not, include those on the perfect crystal, but not any shared ones behind its element's energy."]}}